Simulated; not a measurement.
{"formula": "Sc4Ru7Si6", "space_group": "Im-3m", "property": "Mössbauer parameters", "of": {"nucleus": "99Ru"}, "method": {"name": "r²SCAN", "program": "dft", "known_error": "In our tests its isomer shifts missed 11 measured ones by 0.06 mm/s on average, of a range of 1.9."}, "notes": ["The parameters are for atoms at rest. Velocities are for the γ ray of 89.4 keV. The coupling is eQVzz, for the excited level's tabulated quadrupole moment Q of +231 mb (Stone, IAEA, INDC(NDS)-0833, 2021). A site's number counts its element's sites in the structure's order.", "The isomer shift is against Ru metal, from the density at the nucleus by a straight line that is fitted to the measured shifts of 11 sites. Four of those are complex ions, which we calculated in salts of our own choice. We haven't compared this nucleus's calculated couplings with measured ones."], "values": {"sites": {"Ru1": {"isomer_shift_mm_per_s": -0.33, "quadrupole_coupling_mm_per_s": 0}, "Ru2": {"isomer_shift_mm_per_s": -0.15, "quadrupole_coupling_mm_per_s": -0.12, "Vzz_1e21_V_per_m2": -1.54, "asymmetry": 0, "Vzz_axis": "along ⟨100⟩"}}, "mean_isomer_shift_mm_per_s": -0.17}, "structure": {"cell": {"a": 7.99}, "sites": [["Sc", "8c", 0.25, 0.25, 0.25], ["Ru", "2a", 0, 0, 0], ["Ru", "12d", 0.25, 0, 0.5], ["Si", "12e", 0.3138, 0, 0]], "relaxed_in": "r²SCAN", "starting_structure": "a calculated one from the Alexandria database"}, "ground_state": {"method": "r²SCAN", "program": "dft", "energy_above_hull_meV_per_atom": 99, "magnetic_order": "none"}, "notes_on_the_results": {"notes": ["By Löwdin's projections, Ru1's d orbitals hold 7.59 electrons; Ru2's d orbitals hold 7.46 electrons, and dxy + dx²−y² − (dxz + dyz)/2 − dz² is +0.28, with z along the axis of Vzz. These counts move charge from anions to cations, so they compare only between sites with like neighbours, and to about 0.03 electron. A positive imbalance makes Vzz more positive, but uneven p orbitals, which aren't counted, often outweigh it."]}, "run_times": {"this_property": ["r²SCAN single point with electric field gradients, 2 runs (17 atoms): 24 s (9×9×9 k-mesh) and 25 s (7×7×7 k-mesh) on 4 vCPUs (Intel Xeon).", "r²SCAN single point (17 atoms, 7×7×7 k-mesh): 36 s on 4 vCPUs (Intel Xeon).", "Together these used 5.7 vCPU-minutes."]}}